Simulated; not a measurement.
{"formula": "Ca2Cu4Zn3Ga", "space_group": "P-4m2", "property": "plasma frequency and Fermi velocity", "method": {"name": "r²SCAN", "program": "The DFT code and BoltzTraP2 26.3.1", "known_error": "In our tests on 28 metals, its plasma frequencies missed the measured ones by 13% in the median and were mostly too high, most of all in the magnets Fe and FeSn, at 1.7 and 2.6 times the measured."}, "notes": ["BoltzTraP2 interpolated the bands from 720 irreducible k-points. The sums over the Fermi surface are at 300 K, without spin–orbit coupling. The plasma frequency is Drude's, unscreened. All electrons are taken to have one mean free path λ, which isn't calculated. Correlations that make electrons heavier are left out."], "structure": {"cell": {"a": 4.149, "c": 10.076}, "sites": [["Ca", "2g", 0, 0.5, 0.2483], ["Cu", "1a", 0, 0, 0], ["Cu", "1b", 0.5, 0.5, 0], ["Cu", "2g", 0, 0.5, 0.6328], ["Zn", "1c", 0.5, 0.5, 0.5], ["Zn", "2g", 0, 0.5, 0.8726], ["Ga", "1d", 0, 0, 0.5]], "relaxed_in": "r²SCAN", "starting_structure": "a calculated one from the Alexandria database"}, "values": {"plasma_frequency_eV": 5.69, "rms_fermi_velocity_1e5_m_per_s": 7.29, "resistivity_times_mean_free_path_1e-16_ohm_m2": 11.8, "lowest_plasma_frequency_eV": 4.65, "highest_plasma_frequency_eV": 6.14, "resistivity_times_mean_free_path_along_best_axis_1e-16_ohm_m2": 9.96, "resistivity_times_mean_free_path_along_worst_axis_1e-16_ohm_m2": 18.9}, "ground_state": {"method": "r²SCAN", "program": "dft", "energy_above_hull_meV_per_atom": 69, "magnetic_order": "none"}, "notes_on_the_results": {"notes": ["The plasma frequency is 6.14 eV in the ab plane and 4.65 along c, with a root mean square of 5.69. On their own k-mesh, these sums have 0.40 states per eV and atom at the Fermi level.", "The resistivity times λ is 9.96 × 10⁻¹⁶ Ω m² in the ab plane and 18.9 along c, with a harmonic mean of 11.8."]}, "run_times": {"this_property": ["r²SCAN single point with band energies (10 atoms, 256 k-points, bands at 56 k-points): 27 s on 4 vCPUs (AMD EPYC).", "r²SCAN single point with band energies, 6 runs (10 atoms, 256 k-points): from 16 s (bands at 126 k-points) to 37 s (bands at 320 k-points) on 16 vCPUs, summing to 2.6 min.", "BoltzTraP2, band interpolation and Boltzmann transport, 4 runs (10 atoms, 10 bands): from 9 s (56 irreducible k-points) to 15 s (720 irreducible k-points) on 4 vCPUs (AMD EPYC), summing to 46 s.", "Together these used 46 vCPU-minutes."]}}